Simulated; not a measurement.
{"material": "amorphous Nb₂O₅", "defect": "holes trapped by the film itself, singly and as a closed-shell pair", "method": "These results are calculated by density functional theory, in the hybrid HSE06 unless a key names another functional. The film is modelled by 6 periodic cells, with no surface, which were chosen from 8 for a low energy and a wide gap. First the learned potential PET-MAD-S 1.6 quenched them from the melt at about 60 K/ps, with springs to keep hot anions from pairing. r²SCAN then aged each by keeping whichever of over 100 local disturbances lowered it, and r²SCAN+rVV10 relaxed it to zero stress. Plain r²SCAN then relaxed its atoms once more. Each site is one cell, with the deepest trap that was found in it at each charge. A pair can lie elsewhere than a single carrier, or switch several bonds, so U needn't be one trap's. Our plane-wave PAW DFT code relaxed each charge at fixed volume and spin, first in r²SCAN (500 eV) from distorted starts and from the neighbouring charges' structures, and then in HSE06 (450 eV) from the best of those, at Γ. Spin–orbit coupling and zero-point motion are left out. Charged cells have Kumagai and Oba's correction, and vertical levels that of Gake et al., both in our own code, with the film's dielectric constants from perturbation theory in r²SCAN, at Γ in one to three of its cells.", "known_error": "In our tests, mostly on vacancies, H and main-group guests in oxides and nitrides, a site's thermodynamic level in HSE06 moved by 0.05 eV in VASP at the same structures (root mean square), by 0.2 in a cell four times as large, and by 0.2 with 60% more starts, which moved a mean of six sites by 0.1. Most hardly moved, and a few by 1 eV or more. Those starts moved HSE06's vertical levels by 0.4 eV, and formation energies in both HSE06 and r²SCAN by 0.2, apart from two sites in Si₃N₄. Where we compared them, HSE06's gaps of such cells lay from about 1.5 eV under measured ones (SiO₂ and AlN) to about 1 over (Nb₂O₅), so whether a level near an edge is in a real film's gap isn't settled.", "check_against_measurements": "In HSE06, eleven vertical levels in amorphous oxides were 0.9 eV from measured absorption, photoemission and detrapping energies (root mean square), which misses our bar of 0.6, though an absorption also has the attraction that these leave out. The error in a change was 1.2 eV, against 2.1 for predicting none. HSE06's thermodynamic levels in two silicate glasses failed against redox potentials in melts: under 80% of pairs were in order, and changes were worse than predicting none. A melt compensates each charge and these cells don't, and the errors follow the defect's charge, by about 1 eV for each unit.", "warnings": ["Some of these results are doubtful; see the notes after them."], "definitions": "A level is the Fermi level at which two relaxed charges are equal in energy, whatever barrier lies between them. A vertical level keeps the atoms of its first charge, and has no attraction between electron and hole. Each method's edges are its own highest filled and lowest empty levels of the same cell with nothing added. They can be tail states, and they and the film's own traps can lie on the miscoordinated atoms that a fast quench leaves. U is the level at which a charge gains an electron less that at which it loses one. A carrier counts as spread if under about half of it lies in a sphere of 15 atoms' volume. So small a cell can't hold a shallow, hydrogen-like state. A state with no unpaired electron is spin-restricted. Each method has its own state of each charge, which is the lowest that it found, except that one with a spread carrier has to be 0.7 eV lower to count. Charges that weren't tried can be lower, as the film itself can trap further carriers. A bond is any contact within 0.45 Å of the covalent radii's sum that no third atom bridges at over 80°.", "charges_tried": ["+2", "+1", "0"], "sites": 6, "levels": [{"charges": "+2/+1", "above_valence_edge_in_hse06_ev": {"mean": 2.1, "standard_deviation": 0.24, "sites": 6}, "below_conduction_edge_in_hse06_ev": {"mean": 2.21, "standard_deviation": 0.21, "sites": 6}, "above_valence_edge_by_site_in_hse06_ev": [1.78, 2.33, 2.3, 2.0, 2.29, 1.89], "above_valence_edge_in_r2scan_ev": {"mean": 1.17, "standard_deviation": 0.25, "sites": 6}}, {"charges": "+1/0", "above_valence_edge_in_hse06_ev": {"mean": 1.13, "standard_deviation": 0.15, "sites": 6}, "below_conduction_edge_in_hse06_ev": {"mean": 3.18, "standard_deviation": 0.2, "sites": 6}, "above_valence_edge_by_site_in_hse06_ev": [1.32, 1.29, 1.1, 1.05, 1.05, 0.96], "above_valence_edge_in_r2scan_ev": {"mean": 0.45, "standard_deviation": 0.13, "sites": 6}}, {"charges": "+2/0", "above_valence_edge_in_hse06_ev": {"mean": 1.61, "standard_deviation": 0.14, "sites": 6}, "below_conduction_edge_in_hse06_ev": {"mean": 2.7, "standard_deviation": 0.15, "sites": 6}, "above_valence_edge_by_site_in_hse06_ev": [1.55, 1.81, 1.7, 1.53, 1.67, 1.42], "above_valence_edge_in_r2scan_ev": {"mean": 0.81, "standard_deviation": 0.16, "sites": 6}}], "vertical_levels": [{"from_charge": "+2", "to_charge": "+1", "above_valence_edge_in_hse06_ev": {"mean": 4.35, "sites": 1}, "below_conduction_edge_in_hse06_ev": {"mean": -0.03, "sites": 1}, "above_valence_edge_by_site_in_hse06_ev": [null, null, null, null, null, 4.35], "notes_on_hse06": ["At 5 of the 6 sites there is no value, as a carrier lay away from the defect, the orbital nearest the gap wasn't the defect's, the changed state wasn't found on it, or a calculation failed. The mean leaves such sites out.", "At 1 of the 6 sites it lies within the conduction band."]}, {"from_charge": "+1", "to_charge": "+2", "above_valence_edge_in_hse06_ev": {"mean": -0.37, "standard_deviation": 0.04, "sites": 2}, "below_conduction_edge_in_hse06_ev": {"mean": 4.65, "standard_deviation": 0.02, "sites": 2}, "above_valence_edge_by_site_in_hse06_ev": [-0.4, null, null, null, null, -0.34], "notes_on_hse06": ["At 2 of the 6 sites it lies within the valence band.", "At 4 of the 6 sites there is no value, as a carrier lay away from the defect, the orbital nearest the gap wasn't the defect's, the changed state wasn't found on it, or a calculation failed. The mean leaves such sites out."]}, {"from_charge": "+1", "to_charge": "0", "above_valence_edge_in_hse06_ev": {"mean": 2.86, "standard_deviation": 0.35, "sites": 6}, "below_conduction_edge_in_hse06_ev": {"mean": 1.45, "standard_deviation": 0.4, "sites": 6}, "above_valence_edge_by_site_in_hse06_ev": [3.34, 3.16, 2.78, 2.89, 2.41, 2.58]}], "u_by_charge_in_hse06_ev": {"+1": {"mean": -0.97, "standard_deviation": 0.28, "sites": 6}}, "states_in_hse06": [{"charge": "+2", "sites_by_where_its_carriers_lie": {"bound": 6}, "sites_where_it_is_the_lowest_of_the_charges_tried_somewhere_in_the_gap": 6, "sites_by_unpaired_electrons": {"0": 6}, "sites_with_a_new_bond_between_anions": {"O–O": 6}}, {"charge": "+1", "sites_by_where_its_carriers_lie": {"bound": 6}, "sites_where_it_is_the_lowest_of_the_charges_tried_somewhere_in_the_gap": 0, "sites_by_unpaired_electrons": {"1": 6}, "sites_by_element_with_most_spin": {"O": 6}}, {"charge": "0", "sites_where_it_is_the_lowest_of_the_charges_tried_somewhere_in_the_gap": 6, "sites_by_unpaired_electrons": {"0": 6}}], "film": {"cells": 6, "atoms_in_a_cell": {"Nb": 30, "O": 75}, "atoms_of_all_its_cells_by_number_of_bonds_in_r2scan": {"Nb": {"4": 2, "5": 55, "6": 112, "7": 11}, "O": {"1": 3, "2": 316, "3": 127, "4": 4}}, "density_in_r2scan_rvv10_g_per_cm3": 4.32, "static_dielectric_constant_in_r2scan": 28.46, "electronic_dielectric_constant_in_r2scan": 4.97, "gap_in_hse06_ev": 4.31, "gap_in_r2scan_ev": 3.21}, "notes_on_the_results": {"warnings": ["A later check found that this learned potential's quench tends to leave Nb₂O₅ too open. We haven't tested how that affects the defects."]}, "run_times": ["a batch of r²SCAN relaxations in our DFT code, 72 runs (105 atoms): 13 to 559 s each on 16 vCPUs (AMD EPYC).", "a batch of HSE06 relaxations in our DFT code, 39 runs (105 atoms): 51 to 1,712 s each on 16 vCPUs (AMD EPYC).", "a batch of HSE06 single points in our DFT code, 6 runs (105 atoms): 36 to 243 s each on 16 vCPUs (AMD EPYC)."]}